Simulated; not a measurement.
{"formula": "LiSr3AuO6", "space_group": "R-3c", "property": "orbital make-up of the electronic states", "method": {"name": "r²SCAN, with Löwdin's projections of the states", "program": "our DFT code", "known_error": "In our tests on 61 crystals, our DFT code and VASP agreed within 0.05 eV on a centre and 1 point on a share nine times in ten, but another choice of orbitals often changes a share by 10 to 60% of itself, and typically moves a centre by 0.1 eV, or by 0.3 for an early metal's d and 0.7 for a metal's p."}, "notes": ["Our DFT code projects the states on free atoms' orbitals, made orthogonal by Löwdin's method, and our own script averages over energy, so counts and shares are approximate.", "A shell's centre is the mean energy of the middle 80% of its filled states, over all its element's atoms, and its marks are the means around their 10% and 90% points. Its count includes its share of the bonds, so a formally empty shell has one too.", "What a shell has below the lowest energy that is counted, as in the 2s bands of N, O and F, is left out, so its count can be short.", "Energies are from the valence-band top, and states are counted down to −12 eV. A shell may have gaps between its marks, so its centre is a mean and needn't be a level. Weight in a distant band can pull a mark far out, and the centre too.", "The shares of the highest filled and the lowest empty state are means over any states that are degenerate with them. Those within 0.3 eV can differ, since a flatter band nearby can outweigh that state.", "The rest of the states lies in shells that aren't named, such as most elements' outer s, or in no orbital, as between the atoms. Most metals' empty p shells aren't projected on, so their neighbours' counts and shares take in part of that weight.", "The empty d shell of Sr is projected on for the shares, and not for the counts.", "The d shell of Sr is wide enough to take in part of the neighbours' states, so its weight in the filled states can be too high.", "These states are calculated without spin–orbit coupling, which would split Au 5d.", "The remaining notes are on the crystal's structure and ground state.", "In our tests on compounds of Rh, Ir, Pd, Pt or Au with oxygen or a halogen, the gap in r²SCAN was typically 30 to 50% narrower than HSE06's, which may itself be too wide."], "values": {"filled_shells": {"Au 5d": {"electrons_per_atom": 8.1, "centre_eV": -5.4, "lower_mark_eV": -6.0, "upper_mark_eV": -1.1}, "O 2p": {"electrons_per_atom": 5.1, "centre_eV": -1.55, "lower_mark_eV": -4.6, "upper_mark_eV": -0.3}}, "shares_within_0.3_eV_of_the_valence_band_top_percent": {"O 2p": 83, "Au 5d": 13, "Sr 4d": 2, "the rest": 2}, "shares_within_0.3_eV_of_the_conduction_band_bottom_percent": {"O 2p": 55, "Au 5d": 32, "Sr 4d": 6, "the rest": 7}, "shares_of_the_highest_filled_state_percent": {"O 2p": 80, "Au 5d": 17, "Sr 4d": 2, "the rest": 2}, "shares_of_the_lowest_empty_state_percent": {"O 2p": 51, "Au 5d": 33, "Sr 4d": 9, "the rest": 7}}, "structure": {"cell": {"a": 9.657, "c": 11.214}, "sites": [["Li", "6a", 0, 0, 0.25], ["Sr", "18e", 0.3597, 0, 0.25], ["Au", "6b", 0, 0, 0], ["O", "36f", 0.0225, 0.1768, 0.3927]], "relaxed_in": "r²SCAN", "starting_structure": "a calculated one from the Open Quantum Materials Database"}, "ground_state": {"method": "r²SCAN", "program": "our DFT code", "energy_above_hull_meV_per_atom": 0, "magnetic_order": "none"}, "run_times": {"this_property": ["Our DFT code, r²SCAN single point with density of states, 2 runs (22 atoms, 4×4×4 k-mesh, 9×9×9 k-mesh for the density of states): 21 s each on 16 vCPUs (AMD EPYC).", "Of these, the runs added for the analysis of the shells (methods run: r²SCAN) used 5.6 vCPU-minutes.", "Of these, the runs added for the analysis of the band edges (methods run: r²SCAN) used 5.6 vCPU-minutes.", "A calculation may also rest on runs that weren't added for it."]}}